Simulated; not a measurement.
{"material": "amorphous Tm₀.₉Y₀.₁O₁.₅ on GaN", "family": "amorphous insulators on GaN and silicon carbide", "design": {"channel": "GaN", "host": "Tm", "guest": "Y", "share": 0.1, "nitrogen": 0}, "what": "one periodic stack of amorphous Tm₀.₉Y₀.₁O₁.₅ and GaN(0001), with two interfaces", "formula": "Ga120Tm36Y4H18N120O69", "method": "Quenched from the melt with the learned potential PET-MAD, and partly relaxed in r²SCAN (our DFT code) with the channel's inner planes held. The barriers use this stack's line-up, HSE06 edges for the channel, and dielectric-dependent PBE0 edges for the vibrating glass. The channel is two mirrored halves, whose backs are capped with hydrogen and face each other across a gap.", "check_against_measurements": {"summary": "Barriers for holes were compared with 18 photoemission values from three groups, mostly of simple oxides on GaN. A change of insulator within one group's values was 0.63 eV off, against 1.03 eV for predicting no change, but among the metal oxides alone it was hardly better than predicting no change. Barriers for electrons failed the same check (1.6 eV off, no better than no change), and oxynitrides, the interface's own dipole and the other properties are unchecked.", "properties": {"barrier for holes": {"bar": "missed, with an error in a change of 0.63 eV, where 0.5 was allowed and predicting no change gives 1.03", "least_change_taken_as_resolved": "0.65 eV"}}, "failed": {"barrier for electrons": "an error in a change of 1.63 eV, against a bar of 0.50 and 1.60 for predicting no change"}}, "known_limit": "Against 12 measured cases on GaN and SiC, ten of this method's conduction edges were within about 0.8 eV, as often high as low. MgO's was about 3 eV too low, and that of an oxide of Al and Ti 1.5 eV too high. So a change in the barrier for electrons between insulators was no better than predicting none. Where our DFT code holds a lanthanide's 4f shell in the core, it uses pslibrary's PAW files with an added f projector. That projector was set by agreement with VASP, so a repeat in VASP isn't wholly independent.", "caveats": ["The learned potential treated Tm as Lu. DFT has Tm with its 4f shell in the core, so the edges leave out any 4f levels.", "By our own rule, a cell is partly crystallised if its cations' strongest Bragg peak is over half a perfect crystal's. Glassy ones have 0.15 to 0.4 of it, and some lie between.", "The hybrid's gaps of these glasses can miss those of real films by about 2 eV either way. Silica's is 9.9 eV against a measured 8.9 (Afanas'ev and Stesmans, 2000), and MgO's barriers on GaN are 2.3 eV for holes and 0.1 for electrons, against a measured 1.2 and 2.8 (Supardan and colleagues, 2019)."], "quench_ps": 13.8, "partly_crystallised": false, "strongest_bragg_peak_of_the_cations": 0.32, "barriers_ev": {"electrons": 1.458, "holes": 1.202}, "r2scan_gap_at_one_k_point_ev": 2.269, "largest_force_left_ev_angstrom": 0.022, "structure_from_learned_potential": {"lattice_angstrom": [[9.567, 5.524, 0.0], [-9.567, 5.524, 0.0], [0.0, 0.0, 45.23]], "sites_fractional": [["Ga", 0.9963, 0.5001, 0.6204], ["Ga", 0.1633, 0.8318, 0.6199], ["Ga", 0.9998, 0.9995, 0.6206], ["Ga", 0.1603, 0.331, 0.6189], ["Ga", 0.3305, 0.6654, 0.6211], ["Ga", 0.3315, 0.1676, 0.6201], ["Ga", 0.4963, 0.5005, 0.6202], ["Ga", 0.6626, 0.8311, 0.6202], ["Ga", 0.4969, 0.9971, 0.6205], ["Ga", 0.6638, 0.3338, 0.62], ["Ga", 0.833, 0.668, 0.6197], ["Ga", 0.829, 0.1671, 0.6193], ["N", 0.1647, 0.6664, 0.6063], ["N", 0.3307, 0.9996, 0.6067], ["N", 0.1643, 0.1653, 0.6058], ["N", 0.33, 0.499, 0.6063], ["N", 0.4969, 0.8318, 0.6061], ["N", 0.4975, 0.3342, 0.6061], ["N", 0.6641, 0.6655, 0.6064], ["N", 0.8313, 0.9997, 0.6067], ["N", 0.6619, 0.1659, 0.6062], ["N", 0.8304, 0.4999, 0.606], ["N", 0.9986, 0.8331, 0.6058], ["N", 0.9951, 0.3329, 0.6056], ["Ga", 0.1667, 0.6666, 0.5631], ["Ga", 0.3331, 0.9999, 0.5631], ["Ga", 0.1664, 0.1662, 0.5628], ["Ga", 0.3332, 0.5003, 0.563], ["Ga", 0.4995, 0.8331, 0.563], ["Ga", 0.4997, 0.3335, 0.5629], ["Ga", 0.6663, 0.6665, 0.563], ["Ga", 0.8333, 0.9999, 0.5632], ["Ga", 0.6659, 0.1665, 0.5629], ["Ga", 0.8332, 0.5, 0.5629], ["Ga", 0.0, 0.8334, 0.5627], ["Ga", 0.9993, 0.3335, 0.5626], ["N", 0.0, 0.5, 0.5488], ["N", 0.1667, 0.8333, 0.5488], ["N", 0.0, 0.0, 0.5488], ["N", 0.1667, 0.3333, 0.5488], ["N", 0.3333, 0.6667, 0.5488], ["N", 0.3333, 0.1667, 0.5488], ["N", 0.5, 0.5, 0.5488], ["N", 0.6667, 0.8333, 0.5488], ["N", 0.5, 0.0, 0.5488], ["N", 0.6667, 0.3333, 0.5488], ["N", 0.8333, 0.6667, 0.5488], ["N", 0.8333, 0.1667, 0.5488], ["Ga", 0.0, 0.5, 0.5055], ["Ga", 0.1667, 0.8333, 0.5055], ["Ga", 0.0, 0.0, 0.5055], ["Ga", 0.1667, 0.3333, 0.5055], ["Ga", 0.3333, 0.6667, 0.5055], ["Ga", 0.3333, 0.1667, 0.5055], ["Ga", 0.5, 0.5, 0.5055], ["Ga", 0.6667, 0.8333, 0.5055], ["Ga", 0.5, 0.0, 0.5055], ["Ga", 0.6667, 0.3333, 0.5055], ["Ga", 0.8333, 0.6667, 0.5055], ["Ga", 0.8333, 0.1667, 0.5055], ["N", 0.1667, 0.6667, 0.4913], ["N", 0.3333, 1.0, 0.4913], ["N", 0.1667, 0.1667, 0.4913], ["N", 0.3333, 0.5, 0.4913], ["N", 0.5, 0.8333, 0.4913], ["N", 0.5, 0.3333, 0.4913], ["N", 0.6667, 0.6667, 0.4913], ["N", 0.8333, 1.0, 0.4913], ["N", 0.6667, 0.1667, 0.4913], ["N", 0.8333, 0.5, 0.4913], ["N", 0.0, 0.8333, 0.4913], ["N", 1.0, 0.3333, 0.4913], ["Ga", 0.1667, 0.6667, 0.4481], ["Ga", 0.3333, 1.0, 0.4481], ["Ga", 0.1667, 0.1667, 0.4481], ["Ga", 0.3333, 0.5, 0.4481], ["Ga", 0.5, 0.8333, 0.4481], ["Ga", 0.5, 0.3333, 0.4481], ["Ga", 0.6667, 0.6667, 0.4481], ["Ga", 0.8333, 1.0, 0.4481], ["Ga", 0.6667, 0.1667, 0.4481], ["Ga", 0.8333, 0.5, 0.4481], ["Ga", 0.0, 0.8333, 0.4481], ["Ga", 1.0, 0.3333, 0.4481], ["N", 0.0, 0.5, 0.4339], ["N", 0.1667, 0.8333, 0.4339], ["N", 0.0, 0.0, 0.4339], ["N", 0.1667, 0.3333, 0.4339], ["N", 0.3333, 0.6667, 0.4339], ["N", 0.3333, 0.1667, 0.4339], ["N", 0.5, 0.5, 0.4339], ["N", 0.6667, 0.8333, 0.4339], ["N", 0.5, 0.0, 0.4339], ["N", 0.6667, 0.3333, 0.4339], ["N", 0.8333, 0.6667, 0.4339], ["N", 0.8333, 0.1667, 0.4339], ["Ga", 0.0, 0.5, 0.3906], ["Ga", 0.1667, 0.8333, 0.3906], ["Ga", 0.0, 0.0, 0.3906], ["Ga", 0.1667, 0.3333, 0.3906], ["Ga", 0.3333, 0.6667, 0.3906], ["Ga", 0.3333, 0.1667, 0.3906], ["Ga", 0.5, 0.5, 0.3906], ["Ga", 0.6667, 0.8333, 0.3906], ["Ga", 0.5, 0.0, 0.3906], ["Ga", 0.6667, 0.3333, 0.3906], ["Ga", 0.8333, 0.6667, 0.3906], ["Ga", 0.8333, 0.1667, 0.3906], ["N", 0.1667, 0.6667, 0.3765], ["N", 0.3333, 1.0, 0.3765], ["N", 0.1667, 0.1667, 0.3765], ["N", 0.3333, 0.5, 0.3765], ["N", 0.5, 0.8333, 0.3765], ["N", 0.5, 0.3333, 0.3765], ["N", 0.6667, 0.6667, 0.3765], ["N", 0.8333, 1.0, 0.3765], ["N", 0.6667, 0.1667, 0.3765], ["N", 0.8333, 0.5, 0.3765], ["N", 0.0, 0.8333, 0.3765], ["N", 1.0, 0.3333, 0.3765], ["H", 0.3333, 1.0, 0.3539], ["H", 0.1667, 0.1667, 0.3539], ["H", 0.3333, 0.5, 0.3539], ["H", 0.5, 0.8333, 0.3539], ["H", 0.6667, 0.6667, 0.3539], ["H", 0.6667, 0.1667, 0.3539], ["H", 0.8333, 0.5, 0.3539], ["H", 0.0, 0.8333, 0.3539], ["H", 1.0, 0.3333, 0.3539], ["Ga", 0.0014, 0.5007, 0.9985], ["Ga", 0.1706, 0.8321, 0.0], ["Ga", 0.9964, 0.9977, 0.0004], ["Ga", 0.1673, 0.3338, 0.0007], ["Ga", 0.3323, 0.6651, 0.9976], ["Ga", 0.3316, 0.1617, 1.0], ["Ga", 0.4959, 0.4978, 0.0012], ["Ga", 0.6619, 0.8262, 0.999], ["Ga", 0.502, 0.0044, 0.9977], ["Ga", 0.6664, 0.3335, 0.0094], ["Ga", 0.8327, 0.6656, 0.003], ["Ga", 0.8319, 0.1654, 0.9987], ["N", 0.1663, 0.6646, 0.0139], ["N", 0.3353, 0.9983, 0.0144], ["N", 0.1653, 0.1649, 0.014], ["N", 0.3313, 0.5, 0.0148], ["N", 0.4988, 0.8353, 0.0123], ["N", 0.4971, 0.3301, 0.0148], ["N", 0.664, 0.6633, 0.0154], ["N", 0.8286, 0.9977, 0.0134], ["N", 0.6683, 0.1663, 0.0147], ["N", 0.8354, 0.4987, 0.0154], ["N", 0.003, 0.8341, 0.0143], ["N", 0.9976, 0.3312, 0.0134], ["Ga", 0.1673, 0.6665, 0.0569], ["Ga", 0.3338, 0.9994, 0.0572], ["Ga", 0.1663, 0.1665, 0.0573], ["Ga", 0.3326, 0.5007, 0.0575], ["Ga", 0.4994, 0.8332, 0.0562], ["Ga", 0.4973, 0.333, 0.0586], ["Ga", 0.666, 0.6668, 0.0579], ["Ga", 0.8325, 0.9994, 0.0569], ["Ga", 0.6668, 0.1637, 0.0584], ["Ga", 0.8362, 0.5017, 0.0589], ["Ga", 0.0017, 0.8345, 0.0575], ["Ga", 0.9996, 0.3331, 0.0569], ["N", 0.0, 0.5, 0.0716], ["N", 0.1667, 0.8333, 0.0716], ["N", 0.0, 0.0, 0.0716], ["N", 0.1667, 0.3333, 0.0716], ["N", 0.3333, 0.6667, 0.0716], ["N", 0.3333, 0.1667, 0.0716], ["N", 0.5, 0.5, 0.0716], ["N", 0.6667, 0.8333, 0.0716], ["N", 0.5, 0.0, 0.0716], ["N", 0.6667, 0.3333, 0.0716], ["N", 0.8333, 0.6667, 0.0716], ["N", 0.8333, 0.1667, 0.0716], ["Ga", 0.0, 0.5, 0.1148], ["Ga", 0.1667, 0.8333, 0.1148], ["Ga", 0.0, 0.0, 0.1148], ["Ga", 0.1667, 0.3333, 0.1148], ["Ga", 0.3333, 0.6667, 0.1148], ["Ga", 0.3333, 0.1667, 0.1148], ["Ga", 0.5, 0.5, 0.1148], ["Ga", 0.6667, 0.8333, 0.1148], ["Ga", 0.5, 0.0, 0.1148], ["Ga", 0.6667, 0.3333, 0.1148], ["Ga", 0.8333, 0.6667, 0.1148], ["Ga", 0.8333, 0.1667, 0.1148], ["N", 0.1667, 0.6667, 0.129], ["N", 0.3333, 1.0, 0.129], ["N", 0.1667, 0.1667, 0.129], ["N", 0.3333, 0.5, 0.129], ["N", 0.5, 0.8333, 0.129], ["N", 0.5, 0.3333, 0.129], ["N", 0.6667, 0.6667, 0.129], ["N", 0.8333, 1.0, 0.129], ["N", 0.6667, 0.1667, 0.129], ["N", 0.8333, 0.5, 0.129], ["N", 0.0, 0.8333, 0.129], ["N", 1.0, 0.3333, 0.129], ["Ga", 0.1667, 0.6667, 0.1723], ["Ga", 0.3333, 1.0, 0.1723], ["Ga", 0.1667, 0.1667, 0.1723], ["Ga", 0.3333, 0.5, 0.1723], ["Ga", 0.5, 0.8333, 0.1723], ["Ga", 0.5, 0.3333, 0.1723], ["Ga", 0.6667, 0.6667, 0.1723], ["Ga", 0.8333, 1.0, 0.1723], ["Ga", 0.6667, 0.1667, 0.1723], ["Ga", 0.8333, 0.5, 0.1723], ["Ga", 0.0, 0.8333, 0.1723], ["Ga", 1.0, 0.3333, 0.1723], ["N", 0.0, 0.5, 0.1864], ["N", 0.1667, 0.8333, 0.1864], ["N", 0.0, 0.0, 0.1864], ["N", 0.1667, 0.3333, 0.1864], ["N", 0.3333, 0.6667, 0.1864], ["N", 0.3333, 0.1667, 0.1864], ["N", 0.5, 0.5, 0.1864], ["N", 0.6667, 0.8333, 0.1864], ["N", 0.5, 0.0, 0.1864], ["N", 0.6667, 0.3333, 0.1864], ["N", 0.8333, 0.6667, 0.1864], ["N", 0.8333, 0.1667, 0.1864], ["Ga", 0.0, 0.5, 0.2297], ["Ga", 0.1667, 0.8333, 0.2297], ["Ga", 0.0, 0.0, 0.2297], ["Ga", 0.1667, 0.3333, 0.2297], ["Ga", 0.3333, 0.6667, 0.2297], ["Ga", 0.3333, 0.1667, 0.2297], ["Ga", 0.5, 0.5, 0.2297], ["Ga", 0.6667, 0.8333, 0.2297], ["Ga", 0.5, 0.0, 0.2297], ["Ga", 0.6667, 0.3333, 0.2297], ["Ga", 0.8333, 0.6667, 0.2297], ["Ga", 0.8333, 0.1667, 0.2297], ["N", 0.1667, 0.6667, 0.2438], ["N", 0.3333, 1.0, 0.2438], ["N", 0.1667, 0.1667, 0.2438], ["N", 0.3333, 0.5, 0.2438], ["N", 0.5, 0.8333, 0.2438], ["N", 0.5, 0.3333, 0.2438], ["N", 0.6667, 0.6667, 0.2438], ["N", 0.8333, 1.0, 0.2438], ["N", 0.6667, 0.1667, 0.2438], ["N", 0.8333, 0.5, 0.2438], ["N", 0.0, 0.8333, 0.2438], ["N", 1.0, 0.3333, 0.2438], ["H", 0.3333, 1.0, 0.2664], ["H", 0.1667, 0.1667, 0.2664], ["H", 0.3333, 0.5, 0.2664], ["H", 0.5, 0.8333, 0.2664], ["H", 0.6667, 0.6667, 0.2664], ["H", 0.6667, 0.1667, 0.2664], ["H", 0.8333, 0.5, 0.2664], ["H", 0.0, 0.8333, 0.2664], ["H", 1.0, 0.3333, 0.2664], ["O", 0.1066, 0.3843, 0.7818], ["O", 0.4868, 0.4892, 0.9613], ["Tm", 0.8792, 0.6678, 0.8201], ["Tm", 0.3119, 0.3321, 0.6825], ["O", 0.3197, 0.7244, 0.7736], ["Tm", 0.5344, 0.4548, 0.8127], ["O", 0.5272, 0.5869, 0.8995], ["Tm", 0.1165, 0.7937, 0.7668], ["O", 0.1595, 0.5018, 0.7149], ["O", 0.1044, 0.0959, 0.8401], ["O", 0.3319, 0.174, 0.6614], ["Tm", 0.7211, 0.7265, 0.7485], ["O", 0.3758, 0.3047, 0.841], ["O", 0.7851, 0.2967, 0.7804], ["O", 0.8186, 0.1671, 0.6608], ["O", 0.9989, 0.4975, 0.9582], ["O", 0.147, 0.3189, 0.6595], ["O", 0.4922, 0.4941, 0.6624], ["O", 0.3137, 0.3121, 0.9075], ["Tm", 0.4423, 0.9161, 0.749], ["O", 0.0172, 0.6768, 0.7218], ["O", 0.7031, 0.9686, 0.8898], ["O", 0.1737, 0.1379, 0.7827], ["O", 0.5002, 0.2686, 0.791], ["O", 0.8363, 0.6542, 0.9632], ["Tm", 0.828, 0.9964, 0.683], ["O", 0.5285, 0.7964, 0.8436], ["Tm", 0.9635, 0.4152, 0.8076], ["Tm", 0.5962, 0.1445, 0.8068], ["Tm", 0.1868, 0.6735, 0.9259], ["O", 0.0037, 0.6722, 0.9059], ["O", 0.6772, 0.671, 0.7951], ["O", 0.9831, 0.9898, 0.9592], ["Tm", 0.8536, 0.4858, 0.7435], ["O", 0.3207, 0.9876, 0.7729], ["O", 0.8296, 0.8142, 0.9082], ["O", 0.8336, 0.6687, 0.661], ["Tm", 0.0084, 0.9788, 0.8782], ["Tm", 0.2763, 0.0663, 0.818], ["O", 0.3222, 0.6495, 0.9576], ["O", 0.9474, 0.8375, 0.7667], ["Y", 0.7915, 0.1378, 0.7508], ["Tm", 0.3447, 0.5006, 0.9288], ["O", 0.6594, 0.3383, 0.6613], ["Tm", 0.989, 0.8227, 0.6896], ["Tm", 0.7968, 0.9769, 0.9328], ["O", 0.8165, 0.3134, 0.717], ["O", 0.3836, 0.5094, 0.7996], ["Tm", 0.0037, 0.3405, 0.9342], ["Tm", 0.8648, 0.1878, 0.8705], ["Tm", 0.8444, 0.5051, 0.8846], ["Tm", 0.6642, 0.2458, 0.9319], ["Tm", 0.5012, 0.7466, 0.7989], ["Y", 0.3687, 0.1903, 0.7508], ["Tm", 0.5102, 0.9621, 0.8694], ["Tm", 0.1609, 0.6588, 0.6877], ["Tm", 0.4964, 0.7916, 0.6913], ["O", 0.4193, 0.0185, 0.8351], ["Tm", 0.1903, 0.309, 0.8173], ["O", 0.5247, 0.0622, 0.9587], ["Tm", 0.9627, 0.9629, 0.8062], ["O", 0.5198, 0.7086, 0.7364], ["O", 0.4838, 0.1328, 0.7196], ["O", 0.8407, 0.3168, 0.9021], ["O", 0.6564, 0.8296, 0.661], ["O", 0.0192, 0.3054, 0.8394], ["O", 0.919, 0.5251, 0.8416], ["O", 0.6704, 0.4348, 0.9164], ["O", 0.9571, 0.5903, 0.7833], ["O", 0.3333, 0.8314, 0.7095], ["O", 0.6722, 0.5323, 0.8526], ["Tm", 0.3236, 0.0053, 0.6863], ["O", 0.1648, 0.3295, 0.9595], ["O", 0.3531, 0.8472, 0.903], ["O", 0.8538, 0.8691, 0.7152], ["O", 0.1567, 0.8314, 0.6618], ["O", 0.6001, 0.981, 0.7817], ["O", 0.6959, 0.155, 0.846], ["O", 0.3232, 0.1476, 0.96], ["O", 0.7037, 0.5403, 0.7291], ["O", 0.8172, 0.1659, 0.957], ["O", 0.5081, 0.157, 0.8997], ["Y", 0.2824, 0.5122, 0.7527], ["O", 0.1712, 0.0001, 0.7185], ["Tm", 0.1703, 0.1623, 0.9358], ["Tm", 0.028, 0.0448, 0.7424], ["O", 0.99, 0.983, 0.6611], ["O", 0.6629, 0.8032, 0.9588], ["O", 0.324, 0.343, 0.729], ["O", 0.3307, 0.6674, 0.6616], ["Tm", 0.6493, 0.1711, 0.6873], ["Tm", 0.995, 0.8092, 0.9374], ["Tm", 0.6695, 0.5091, 0.6824], ["O", 0.4926, 0.9964, 0.6616], ["O", 0.8578, 0.8375, 0.8451], ["O", 0.1522, 0.9866, 0.9092], ["O", 0.9565, 0.1558, 0.7169], ["O", 0.9845, 0.133, 0.905], ["Tm", 0.4886, 0.3588, 0.8836], ["O", 0.0883, 0.855, 0.814], ["Y", 0.998, 0.3365, 0.6884], ["O", 0.1809, 0.8312, 0.9586], ["Tm", 0.3479, 0.0041, 0.9293], ["Tm", 0.6652, 0.6199, 0.937], ["Tm", 0.6626, 0.7539, 0.8702], ["O", 0.8758, 0.0327, 0.7745], ["O", 0.6483, 0.9969, 0.7142], ["O", 0.1646, 0.4887, 0.9079], ["O", 0.0003, 0.5009, 0.6608]]}, "structure_after_r2scan": {"lattice_angstrom": [[9.567, 5.524, 0.0], [-9.567, 5.524, 0.0], [0.0, 0.0, 45.23]], "sites_fractional": [["Ga", 0.999, 0.5016, 0.6199], ["Ga", 0.1654, 0.8324, 0.6202], ["Ga", 0.0031, 0.9986, 0.6206], ["Ga", 0.1597, 0.3292, 0.618], ["Ga", 0.3339, 0.6672, 0.6199], ["Ga", 0.3325, 0.1715, 0.6218], ["Ga", 0.4978, 0.5021, 0.6204], ["Ga", 0.6654, 0.8331, 0.6198], ["Ga", 0.4981, 0.9986, 0.6203], ["Ga", 0.6653, 0.3335, 0.6198], ["Ga", 0.8334, 0.6672, 0.6199], ["Ga", 0.8314, 0.168, 0.619], ["N", 0.1673, 0.6681, 0.6059], ["N", 0.3315, 0.0026, 0.6072], ["N", 0.166, 0.1647, 0.6055], ["N", 0.3307, 0.4983, 0.6061], ["N", 0.5002, 0.8345, 0.6056], ["N", 0.4989, 0.3355, 0.6065], ["N", 0.6656, 0.6663, 0.6063], ["N", 0.8351, 0.001, 0.6066], ["N", 0.6639, 0.1665, 0.6059], ["N", 0.8318, 0.5001, 0.6059], ["N", 0.9996, 0.8313, 0.6058], ["N", 0.996, 0.3342, 0.605], ["Ga", 0.1669, 0.667, 0.563], ["Ga", 0.333, 0.0007, 0.5636], ["Ga", 0.1668, 0.1658, 0.5628], ["Ga", 0.3334, 0.5001, 0.5629], ["Ga", 0.5001, 0.8337, 0.5629], ["Ga", 0.4995, 0.3334, 0.5633], ["Ga", 0.6665, 0.6665, 0.5631], ["Ga", 0.8339, 0.0002, 0.5633], ["Ga", 0.6661, 0.1666, 0.5629], ["Ga", 0.8333, 0.5001, 0.563], ["Ga", 0.0001, 0.8331, 0.5629], ["Ga", 0.9993, 0.3337, 0.5624], ["N", 0.0, 0.5, 0.5488], ["N", 0.1667, 0.8333, 0.5488], ["N", 0.0, 0.0, 0.5488], ["N", 0.1667, 0.3333, 0.5488], ["N", 0.3333, 0.6667, 0.5488], ["N", 0.3333, 0.1667, 0.5488], ["N", 0.5, 0.5, 0.5488], ["N", 0.6667, 0.8333, 0.5488], ["N", 0.5, 0.0, 0.5488], ["N", 0.6667, 0.3333, 0.5488], ["N", 0.8333, 0.6667, 0.5488], ["N", 0.8333, 0.1667, 0.5488], ["Ga", 0.0, 0.5, 0.5055], ["Ga", 0.1667, 0.8333, 0.5055], ["Ga", 0.0, 0.0, 0.5055], ["Ga", 0.1667, 0.3333, 0.5055], ["Ga", 0.3333, 0.6667, 0.5055], ["Ga", 0.3333, 0.1667, 0.5055], ["Ga", 0.5, 0.5, 0.5055], ["Ga", 0.6667, 0.8333, 0.5055], ["Ga", 0.5, 0.0, 0.5055], ["Ga", 0.6667, 0.3333, 0.5055], ["Ga", 0.8333, 0.6667, 0.5055], ["Ga", 0.8333, 0.1667, 0.5055], ["N", 0.1667, 0.6667, 0.4913], ["N", 0.3333, 1.0, 0.4913], ["N", 0.1667, 0.1667, 0.4913], ["N", 0.3333, 0.5, 0.4913], ["N", 0.5, 0.8333, 0.4913], ["N", 0.5, 0.3333, 0.4913], ["N", 0.6667, 0.6667, 0.4913], ["N", 0.8333, 1.0, 0.4913], ["N", 0.6667, 0.1667, 0.4913], ["N", 0.8333, 0.5, 0.4913], ["N", 0.0, 0.8333, 0.4913], ["N", 1.0, 0.3333, 0.4913], ["Ga", 0.1667, 0.6667, 0.4481], ["Ga", 0.3333, 1.0, 0.4481], ["Ga", 0.1667, 0.1667, 0.4481], ["Ga", 0.3333, 0.5, 0.4481], ["Ga", 0.5, 0.8333, 0.4481], ["Ga", 0.5, 0.3333, 0.4481], ["Ga", 0.6667, 0.6667, 0.4481], ["Ga", 0.8333, 1.0, 0.4481], ["Ga", 0.6667, 0.1667, 0.4481], ["Ga", 0.8333, 0.5, 0.4481], ["Ga", 0.0, 0.8333, 0.4481], ["Ga", 1.0, 0.3333, 0.4481], ["N", 0.0, 0.5, 0.4339], ["N", 0.1667, 0.8333, 0.4339], ["N", 0.0, 0.0, 0.4339], ["N", 0.1667, 0.3333, 0.4339], ["N", 0.3333, 0.6667, 0.4339], ["N", 0.3333, 0.1667, 0.4339], ["N", 0.5, 0.5, 0.4339], ["N", 0.6667, 0.8333, 0.4339], ["N", 0.5, 0.0, 0.4339], ["N", 0.6667, 0.3333, 0.4339], ["N", 0.8333, 0.6667, 0.4339], ["N", 0.8333, 0.1667, 0.4339], ["Ga", 0.0, 0.5, 0.3906], ["Ga", 0.1667, 0.8333, 0.3906], ["Ga", 0.0, 0.0, 0.3906], ["Ga", 0.1667, 0.3333, 0.3906], ["Ga", 0.3333, 0.6667, 0.3906], ["Ga", 0.3333, 0.1667, 0.3906], ["Ga", 0.5, 0.5, 0.3906], ["Ga", 0.6667, 0.8333, 0.3906], ["Ga", 0.5, 0.0, 0.3906], ["Ga", 0.6667, 0.3333, 0.3906], ["Ga", 0.8333, 0.6667, 0.3906], ["Ga", 0.8333, 0.1667, 0.3906], ["N", 0.1667, 0.6667, 0.3765], ["N", 0.3333, 1.0, 0.3765], ["N", 0.1667, 0.1667, 0.3765], ["N", 0.3333, 0.5, 0.3765], ["N", 0.5, 0.8333, 0.3765], ["N", 0.5, 0.3333, 0.3765], ["N", 0.6667, 0.6667, 0.3765], ["N", 0.8333, 1.0, 0.3765], ["N", 0.6667, 0.1667, 0.3765], ["N", 0.8333, 0.5, 0.3765], ["N", 0.0, 0.8333, 0.3765], ["N", 1.0, 0.3333, 0.3765], ["H", 0.3333, 1.0, 0.3539], ["H", 0.1667, 0.1667, 0.3539], ["H", 0.3333, 0.5, 0.3539], ["H", 0.5, 0.8333, 0.3539], ["H", 0.6667, 0.6667, 0.3539], ["H", 0.6667, 0.1667, 0.3539], ["H", 0.8333, 0.5, 0.3539], ["H", 0.0, 0.8333, 0.3539], ["H", 1.0, 0.3333, 0.3539], ["Ga", 0.0042, 0.5033, 0.9984], ["Ga", 0.1748, 0.8344, 0.9998], ["Ga", 0.9992, 0.0002, 0.0002], ["Ga", 0.1709, 0.3368, 0.0005], ["Ga", 0.3353, 0.6673, 0.9974], ["Ga", 0.3344, 0.1637, 0.0002], ["Ga", 0.499, 0.5003, 0.0009], ["Ga", 0.6648, 0.8283, 0.9987], ["Ga", 0.5056, 0.0074, 0.9977], ["Ga", 0.6682, 0.3349, 0.0096], ["Ga", 0.8358, 0.6677, 0.0029], ["Ga", 0.8349, 0.1679, 0.9987], ["N", 0.1692, 0.6667, 0.0139], ["N", 0.3386, 0.0005, 0.0145], ["N", 0.1679, 0.1673, 0.014], ["N", 0.3347, 0.5026, 0.0148], ["N", 0.5018, 0.8374, 0.0123], ["N", 0.4993, 0.3325, 0.015], ["N", 0.6672, 0.6656, 0.0153], ["N", 0.8314, 0.9998, 0.0134], ["N", 0.6716, 0.1686, 0.0149], ["N", 0.8378, 0.5003, 0.0154], ["N", 0.0066, 0.8366, 0.0142], ["N", 0.0009, 0.3337, 0.0134], ["Ga", 0.1677, 0.6668, 0.0568], ["Ga", 0.3341, 0.9995, 0.0571], ["Ga", 0.1664, 0.1668, 0.0571], ["Ga", 0.3329, 0.501, 0.0573], ["Ga", 0.4997, 0.8335, 0.056], ["Ga", 0.4974, 0.3333, 0.0585], ["Ga", 0.6663, 0.6671, 0.0577], ["Ga", 0.8327, 0.9996, 0.0567], ["Ga", 0.6671, 0.1639, 0.0583], ["Ga", 0.8366, 0.502, 0.0587], ["Ga", 0.0023, 0.835, 0.0573], ["Ga", 0.0, 0.3334, 0.0566], ["N", 0.0, 0.5, 0.0716], ["N", 0.1667, 0.8333, 0.0716], ["N", 0.0, 0.0, 0.0716], ["N", 0.1667, 0.3333, 0.0716], ["N", 0.3333, 0.6667, 0.0716], ["N", 0.3333, 0.1667, 0.0716], ["N", 0.5, 0.5, 0.0716], ["N", 0.6667, 0.8333, 0.0716], ["N", 0.5, 0.0, 0.0716], ["N", 0.6667, 0.3333, 0.0716], ["N", 0.8333, 0.6667, 0.0716], ["N", 0.8333, 0.1667, 0.0716], ["Ga", 0.0, 0.5, 0.1148], ["Ga", 0.1667, 0.8333, 0.1148], ["Ga", 0.0, 0.0, 0.1148], ["Ga", 0.1667, 0.3333, 0.1148], ["Ga", 0.3333, 0.6667, 0.1148], ["Ga", 0.3333, 0.1667, 0.1148], ["Ga", 0.5, 0.5, 0.1148], ["Ga", 0.6667, 0.8333, 0.1148], ["Ga", 0.5, 0.0, 0.1148], ["Ga", 0.6667, 0.3333, 0.1148], ["Ga", 0.8333, 0.6667, 0.1148], ["Ga", 0.8333, 0.1667, 0.1148], ["N", 0.1667, 0.6667, 0.129], ["N", 0.3333, 1.0, 0.129], ["N", 0.1667, 0.1667, 0.129], ["N", 0.3333, 0.5, 0.129], ["N", 0.5, 0.8333, 0.129], ["N", 0.5, 0.3333, 0.129], ["N", 0.6667, 0.6667, 0.129], ["N", 0.8333, 1.0, 0.129], ["N", 0.6667, 0.1667, 0.129], ["N", 0.8333, 0.5, 0.129], ["N", 0.0, 0.8333, 0.129], ["N", 1.0, 0.3333, 0.129], ["Ga", 0.1667, 0.6667, 0.1723], ["Ga", 0.3333, 1.0, 0.1723], ["Ga", 0.1667, 0.1667, 0.1723], ["Ga", 0.3333, 0.5, 0.1723], ["Ga", 0.5, 0.8333, 0.1723], ["Ga", 0.5, 0.3333, 0.1723], ["Ga", 0.6667, 0.6667, 0.1723], ["Ga", 0.8333, 1.0, 0.1723], ["Ga", 0.6667, 0.1667, 0.1723], ["Ga", 0.8333, 0.5, 0.1723], ["Ga", 0.0, 0.8333, 0.1723], ["Ga", 1.0, 0.3333, 0.1723], ["N", 0.0, 0.5, 0.1864], ["N", 0.1667, 0.8333, 0.1864], ["N", 0.0, 0.0, 0.1864], ["N", 0.1667, 0.3333, 0.1864], ["N", 0.3333, 0.6667, 0.1864], ["N", 0.3333, 0.1667, 0.1864], ["N", 0.5, 0.5, 0.1864], ["N", 0.6667, 0.8333, 0.1864], ["N", 0.5, 0.0, 0.1864], ["N", 0.6667, 0.3333, 0.1864], ["N", 0.8333, 0.6667, 0.1864], ["N", 0.8333, 0.1667, 0.1864], ["Ga", 0.0, 0.5, 0.2297], ["Ga", 0.1667, 0.8333, 0.2297], ["Ga", 0.0, 0.0, 0.2297], ["Ga", 0.1667, 0.3333, 0.2297], ["Ga", 0.3333, 0.6667, 0.2297], ["Ga", 0.3333, 0.1667, 0.2297], ["Ga", 0.5, 0.5, 0.2297], ["Ga", 0.6667, 0.8333, 0.2297], ["Ga", 0.5, 0.0, 0.2297], ["Ga", 0.6667, 0.3333, 0.2297], ["Ga", 0.8333, 0.6667, 0.2297], ["Ga", 0.8333, 0.1667, 0.2297], ["N", 0.1667, 0.6667, 0.2438], ["N", 0.3333, 1.0, 0.2438], ["N", 0.1667, 0.1667, 0.2438], ["N", 0.3333, 0.5, 0.2438], ["N", 0.5, 0.8333, 0.2438], ["N", 0.5, 0.3333, 0.2438], ["N", 0.6667, 0.6667, 0.2438], ["N", 0.8333, 1.0, 0.2438], ["N", 0.6667, 0.1667, 0.2438], ["N", 0.8333, 0.5, 0.2438], ["N", 0.0, 0.8333, 0.2438], ["N", 1.0, 0.3333, 0.2438], ["H", 0.3333, 1.0, 0.2664], ["H", 0.1667, 0.1667, 0.2664], ["H", 0.3333, 0.5, 0.2664], ["H", 0.5, 0.8333, 0.2664], ["H", 0.6667, 0.6667, 0.2664], ["H", 0.6667, 0.1667, 0.2664], ["H", 0.8333, 0.5, 0.2664], ["H", 0.0, 0.8333, 0.2664], ["H", 1.0, 0.3333, 0.2664], ["O", 0.1216, 0.3927, 0.78], ["O", 0.4946, 0.4938, 0.9611], ["Tm", 0.8965, 0.676, 0.8198], ["Tm", 0.3057, 0.3545, 0.6839], ["O", 0.3359, 0.729, 0.7718], ["Tm", 0.5515, 0.4645, 0.8127], ["O", 0.5376, 0.5894, 0.8988], ["Tm", 0.1278, 0.8046, 0.7644], ["O", 0.2025, 0.4933, 0.7078], ["O", 0.1135, 0.102, 0.84], ["O", 0.331, 0.1869, 0.6631], ["Tm", 0.7342, 0.7319, 0.7484], ["O", 0.3909, 0.3092, 0.8397], ["O", 0.8027, 0.3026, 0.7795], ["O", 0.8236, 0.1689, 0.6603], ["O", 0.0041, 0.5014, 0.9582], ["O", 0.1339, 0.3033, 0.6577], ["O", 0.4948, 0.502, 0.6625], ["O", 0.3242, 0.318, 0.9073], ["Tm", 0.4552, 0.9251, 0.748], ["O", 0.0271, 0.6656, 0.7214], ["O", 0.7165, 0.9737, 0.8885], ["O", 0.1921, 0.1446, 0.7828], ["O", 0.5329, 0.2897, 0.7891], ["O", 0.8442, 0.6577, 0.9634], ["Tm", 0.8416, 0.0002, 0.6824], ["O", 0.5365, 0.7994, 0.8437], ["Tm", 0.9813, 0.4248, 0.8069], ["Tm", 0.6104, 0.1495, 0.806], ["Tm", 0.1967, 0.6807, 0.9253], ["O", 0.0138, 0.6798, 0.9057], ["O", 0.6901, 0.6871, 0.7958], ["O", 0.9895, 0.9951, 0.9592], ["Tm", 0.8575, 0.4842, 0.7444], ["O", 0.3388, 0.9976, 0.774], ["O", 0.8371, 0.818, 0.9085], ["O", 0.831, 0.6612, 0.6611], ["Tm", 0.0191, 0.9835, 0.8783], ["Tm", 0.2844, 0.0665, 0.8187], ["O", 0.329, 0.6539, 0.9576], ["O", 0.9582, 0.8442, 0.7668], ["Y", 0.8052, 0.1417, 0.75], ["Tm", 0.3545, 0.507, 0.9282], ["O", 0.6617, 0.3354, 0.6609], ["Tm", 0.99, 0.8114, 0.6902], ["Tm", 0.8039, 0.9812, 0.9326], ["O", 0.8248, 0.3159, 0.7166], ["O", 0.3979, 0.5148, 0.7983], ["Tm", 0.0118, 0.3462, 0.934], ["Tm", 0.8822, 0.1948, 0.8695], ["Tm", 0.8558, 0.5119, 0.8839], ["Tm", 0.6764, 0.2524, 0.9314], ["Tm", 0.5132, 0.7526, 0.7989], ["Y", 0.389, 0.1998, 0.7521], ["Tm", 0.5233, 0.9679, 0.8692], ["Tm", 0.1762, 0.6597, 0.6872], ["Tm", 0.5067, 0.7879, 0.6913], ["O", 0.4356, 0.0277, 0.8348], ["Tm", 0.2053, 0.3138, 0.8156], ["O", 0.5342, 0.0702, 0.9591], ["Tm", 0.9704, 0.9679, 0.8061], ["O", 0.5309, 0.701, 0.7345], ["O", 0.4906, 0.1322, 0.7196], ["O", 0.8509, 0.3214, 0.9011], ["O", 0.6661, 0.8364, 0.6603], ["O", 0.0353, 0.3127, 0.8379], ["O", 0.938, 0.5348, 0.8413], ["O", 0.6809, 0.4402, 0.916], ["O", 0.9699, 0.5994, 0.7828], ["O", 0.346, 0.8336, 0.7086], ["O", 0.6884, 0.5381, 0.8526], ["Tm", 0.3262, 0.0118, 0.6861], ["O", 0.1734, 0.3362, 0.9595], ["O", 0.3649, 0.855, 0.9029], ["O", 0.8665, 0.8748, 0.7152], ["O", 0.1628, 0.8299, 0.662], ["O", 0.6154, 0.9851, 0.7806], ["O", 0.7123, 0.1601, 0.8449], ["O", 0.3292, 0.1509, 0.9605], ["O", 0.7138, 0.5447, 0.7293], ["O", 0.8248, 0.1704, 0.957], ["O", 0.5201, 0.1634, 0.8994], ["Y", 0.2998, 0.5179, 0.7517], ["O", 0.1725, 0.9763, 0.721], ["Tm", 0.1791, 0.1691, 0.9358], ["Tm", 0.049, 0.0573, 0.7419], ["O", 0.9964, 0.9736, 0.6608], ["O", 0.6711, 0.807, 0.9588], ["O", 0.3237, 0.3318, 0.7298], ["O", 0.3434, 0.6739, 0.6599], ["Tm", 0.6547, 0.1689, 0.6872], ["Tm", 0.0041, 0.8153, 0.9378], ["Tm", 0.6659, 0.5021, 0.6828], ["O", 0.4945, 0.0038, 0.661], ["O", 0.8699, 0.8428, 0.8454], ["O", 0.1626, 0.9925, 0.9098], ["O", 0.9705, 0.1625, 0.7158], ["O", 0.9945, 0.1385, 0.9053], ["Tm", 0.4988, 0.3627, 0.8834], ["O", 0.1005, 0.8619, 0.8136], ["Y", 0.0002, 0.3395, 0.6874], ["O", 0.1906, 0.836, 0.9586], ["Tm", 0.3588, 0.0122, 0.9291], ["Tm", 0.6742, 0.623, 0.9367], ["Tm", 0.6744, 0.7584, 0.8698], ["O", 0.8986, 0.0481, 0.7736], ["O", 0.6583, 0.9968, 0.7136], ["O", 0.174, 0.4952, 0.9077], ["O", 0.0099, 0.5067, 0.6601]]}, "definitions": "The barrier for holes is the channel's valence edge less the insulator's, and that for electrons is the insulator's conduction edge less the channel's. By our own rule, the glass's valence edge passes over one filled level for every 20 anions, which in oxides usually puts it 0.2 to 0.7 eV under the highest, and with nitrogen can put it further. Its conduction edge passes over up to as many empty levels that are spread over fewer than ten atoms.", "run_times": ["r²SCAN and HSE06 on the channel's crystal in our DFT code (4 atoms): 11 s on 16 vCPUs (Intel Xeon).", "melt, quench and vibrations of the glass with PET-MAD, 6 runs (100 atoms): 1,523 to 2,449 s each on 4 vCPUs (AMD EPYC).", "r²SCAN relaxation of the glass in our DFT code, 6 runs (100 atoms): 182 to 982 s each on 16 vCPUs (AMD EPYC, Intel Xeon).", "levels of the glass in our DFT code, once with HSE06 and twice with dielectric-dependent PBE0, 6 runs (100 atoms): 306 to 554 s each on 16 vCPUs (AMD EPYC, Intel Xeon).", "melt and quench of the insulator on the channel with PET-MAD, 10 runs (277 atoms): 786 to 2,407 s each on 16 vCPUs (AMD EPYC, Intel Xeon).", "r²SCAN relaxation of the stack in our DFT code, 10 runs (367 atoms): 420 to 1,184 s each on 16 vCPUs (AMD EPYC, Intel Xeon)."]}